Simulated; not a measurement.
{"formula": "KLiFeCl5", "space_group": "C2/c", "property": "refractive index and optical absorption", "method": {"name": "r²SCAN+U+rVV10 by independent particles, moved to HSE06's gap, without excitons, local fields, phonons or spin–orbit coupling", "program": "dft", "known_error": "We have no test on magnets, and in our tests on 54 other crystals with direct gaps over 1.2 eV, it missed the refractive index measured below the gap by 3% on average."}, "notes": ["In a magnet one shift for all transitions is crude, and those within an ion's own shell, which colour many such crystals, are missing.", "The onsets share the error of HSE06's gap. In our tests on 44 magnetic insulators of 3d metals, HSE06 missed the measured gap, mostly an edge of absorption, by 0.7 eV on average, and was usually too wide.", "The remaining notes are on the crystal's structure and ground state.", "In our tests on five chlorides and bromides, the gap in r²SCAN with a U was up to 1.5 eV too narrow.", "r²SCAN+U+rVV10 can choose the wrong magnetic order, or give one to a crystal that really has none."], "values": {"refractive_index_at_long_wavelengths": 1.75, "electronic_permittivity": 3.05, "refractive_index_at_589_nm": 1.82, "refractive_index_at_589_nm_by_polarisation": {"at 13° from a": 1.79, "along b": 1.82, "at 33° from c": 1.86}, "birefringence_at_long_wavelengths": 0.044, "birefringence_at_589_nm": 0.068, "abbe_number": 9.9, "onset_of_direct_absorption_at_1_per_μm_eV": 2.99, "onset_above_band_gap_eV": 0.07, "onset_of_direct_absorption_at_10_per_μm_eV": 3.08, "direct_absorption_at_589_nm_per_μm": 0, "efficiency_of_an_ideal_solar_cell_0.5_μm_thick_by_direct_absorption_percent": 4.8}, "structure": {"cell": {"a": 8.886, "b": 11.503, "c": 8.578, "beta": 110.11}, "sites": [["K", "4e", 0, 0.3299, 0.25], ["Li", "4a", 0, 0, 0], ["Fe", "4e", 0, 0.6756, 0.25], ["Cl", "4e", 0, 0.067, 0.25], ["Cl", "8f", 0.1265, 0.2144, 0.624], ["Cl", "8f", 0.1686, 0.434, 0.9447]], "relaxed_in": "r²SCAN+U+rVV10 (U = 2.5 eV on Fe)", "starting_structure": "a calculated one from the Alexandria database"}, "ground_state": {"method": "r²SCAN+U+rVV10", "program": "dft", "energy_above_hull_meV_per_atom": 51, "magnetic_order": "antiferromagnetic"}, "notes_on_the_results": {"notes": ["Every transition is moved up by 0.86 eV, which makes the least direct gap 2.93 eV, as in HSE06. That is also its band gap, to within 0.02 eV.", "The transition across r²SCAN+U+rVV10's least direct gap is weak: its Kane energy 2|p|²/m is 0.02 eV, as a mean over polarisations. That is summed over the 4 transitions within about 0.03 eV of the lowest. No transition at that point up to 3.0 eV higher has a mean Kane energy of 1 eV.", "The polarisations' onsets lie close together: their spread, from where one reaches 1 per μm to where all do, is 0.05 eV.", "Up to 10 eV, the mean ε₂, smoothed by 0.1 eV, has peaks of 1.7 at 3.2 eV, 2.6 at 4.3 eV, 1.5 at 6.2 eV and 2.4 at 7.0 eV.", "Sunlight (AM1.5G) offers 2.3 mA/cm² above the band gap of 2.92 eV, of which a film 500 nm thick on a mirror, with no reflection at its front, absorbs 2.0. With only the radiative loss of a perfect absorber with that gap, a film's efficiency would be 4.8%."]}, "run_times": {"this_property": ["HSE06 single point with band energies (32 atoms, 8 k-points, bands at 4 k-points, spin-polarised): 66 s on 32 vCPUs (Intel Xeon).", "r²SCAN+U+rVV10 single point with independent-particle optics (32 atoms, 48 k-points, 24-point k-mesh for the optics, 294 bands, k·p interpolation between the k-points, spin-polarised): 2.4 min on 16 vCPUs (Intel Xeon).", "r²SCAN+U+rVV10 single point with independent-particle optics (32 atoms, 48 k-points, 1 k-point for the optics, 76 empty bands, spin-polarised): 2.0 min on 16 vCPUs (Intel Xeon).", "Together these used 1.8 vCPU-hours."]}}